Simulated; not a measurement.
{"series": "dissociative adsorption, as the strain changes (reaction: SiH₂Cl₂(g) → SiHCl₂* + H*; crystal: Si; face: (001)-2×1; cover of the other sites: none; at the two atoms of one dimer (bare Si and bare Si))", "what_changes": "the strain", "about": "These values are gathered from the members' own records, and the series may have further members that aren't given here. A pair of members is compared in the methods that have both. The methods disagree on it if two put it in opposite orders, each by more than any stated margin, and it's otherwise too close to tell if one is within that margin. Signs are counted likewise. A percentage is null where the mean size is within the margin. Agreement between methods doesn't show that they're right.", "quantities": [{"quantity": "the barrier from the lowest earlier minimum on the surface to the saddle, in eV", "methods_and_checks": ["Plane-wave PAW DFT on slabs in the DFT code, with no zero-point terms. A learned potential proposed the structures, r²SCAN+rVV10 converged them, and any other method is a single point on those. This sort of step missed our check against measurements. Against 3 measured activation energies of hydrides' and HCl's sticking on Si(001) and Ge(001), with zero-point terms added and the lowest of our mechanisms for each, r²SCAN+rVV10 was off by 0.33 eV on average (98% of their mean size), and too low in each. On the same structures the error was 0.26 eV (77%) in HSE06-D3(BJ), 0.21 eV (62%) in rev-vdW-DF2, 0.19 eV (57%) in RPBE. An apparent activation energy of sticking is only a rough measure of the saddle's energy from the gas. RPBE has no dispersion term, so can put a state that dispersion binds, as it does a large adsorbed molecule, far too high. The methods' agreement is therefore also counted without it."], "members": [{"member": "strained by −3.0% in its plane", "note": "Its own record lists a doubt.", "r²SCAN+rVV10": 0.25, "HSE06-D3(BJ)": 0.3, "rev-vdW-DF2": 0.35, "RPBE": 0.25}, {"member": "strained by −1.5% in its plane", "note": "Its own record lists a doubt.", "r²SCAN+rVV10": 0.23, "HSE06-D3(BJ)": 0.27, "rev-vdW-DF2": 0.32, "RPBE": 0.21}, {"member": "none", "note": "Its own record lists a doubt.", "r²SCAN+rVV10": 0.24, "HSE06-D3(BJ)": 0.3, "rev-vdW-DF2": 0.32, "RPBE": 0.08}, {"member": "strained by +1.5% in its plane", "note": "Its own record lists a doubt.", "r²SCAN+rVV10": 0.24, "HSE06-D3(BJ)": 0.29, "rev-vdW-DF2": 0.31, "RPBE": 0.06}, {"member": "strained by +3.0% in its plane", "note": "Its own record lists a doubt.", "r²SCAN+rVV10": 0.15, "HSE06-D3(BJ)": 0.18, "rev-vdW-DF2": 0.24, "RPBE": 0.08}], "agreement": {"margin": 0.03, "all methods but RPBE": {"on_each_member's_sign": {"agree": 5, "disagree": 0}, "on_each_pair's_order": {"agree": 4, "disagree": 0, "too_close_to_tell": 6}}, "all methods": {"on_each_member's_sign": {"agree": 5, "disagree": 0}, "on_each_pair's_order": {"agree": 2, "disagree": 0, "too_close_to_tell": 8}}, "HSE06-D3(BJ) against r²SCAN+rVV10": {"on_each_member's_sign": {"agree": 5, "disagree": 0}, "on_each_pair's_order": {"agree": 4, "disagree": 0, "too_close_to_tell": 6}, "mean_difference": 0.046, "mean_absolute_difference_as_percent_of_the_mean_size": 20.7, "mean_absolute_difference_in_changes_between_members_as_percent_of_their_mean_size": 33.3}, "rev-vdW-DF2 against r²SCAN+rVV10": {"on_each_member's_sign": {"agree": 5, "disagree": 0}, "on_each_pair's_order": {"agree": 4, "disagree": 0, "too_close_to_tell": 6}, "mean_difference": 0.086, "mean_absolute_difference_as_percent_of_the_mean_size": 38.7, "mean_absolute_difference_in_changes_between_members_as_percent_of_their_mean_size": 33.3}, "RPBE against r²SCAN+rVV10": {"on_each_member's_sign": {"agree": 5, "disagree": 0}, "on_each_pair's_order": {"agree": 2, "disagree": 0, "too_close_to_tell": 8}, "mean_difference": -0.086, "mean_absolute_difference_as_percent_of_the_mean_size": 38.7, "mean_absolute_difference_in_changes_between_members_as_percent_of_their_mean_size": 238.1}}}, {"quantity": "the largest rise on the whole way from the reactants to the products, any desorption included, in eV", "methods_and_checks": ["Plane-wave PAW DFT on slabs in the DFT code, with no zero-point terms. A learned potential proposed the structures, r²SCAN+rVV10 converged them, and any other method is a single point on those. This sort of step missed our check against measurements. Against 3 measured activation energies of hydrides' and HCl's sticking on Si(001) and Ge(001), with zero-point terms added and the lowest of our mechanisms for each, r²SCAN+rVV10 was off by 0.33 eV on average (98% of their mean size), and too low in each. On the same structures the error was 0.26 eV (77%) in HSE06-D3(BJ), 0.21 eV (62%) in rev-vdW-DF2, 0.19 eV (57%) in RPBE. An apparent activation energy of sticking is only a rough measure of the saddle's energy from the gas. RPBE has no dispersion term, so can put a state that dispersion binds, as it does a large adsorbed molecule, far too high. The methods' agreement is therefore also counted without it."], "members": [{"member": "strained by −3.0% in its plane", "note": "Its own record lists a doubt.", "r²SCAN+rVV10": 0.25, "HSE06-D3(BJ)": 0.3, "rev-vdW-DF2": 0.35, "RPBE": 0.44}, {"member": "strained by −1.5% in its plane", "note": "Its own record lists a doubt.", "r²SCAN+rVV10": 0.23, "HSE06-D3(BJ)": 0.27, "rev-vdW-DF2": 0.32, "RPBE": 0.4}, {"member": "none", "note": "Its own record lists a doubt.", "r²SCAN+rVV10": 0.24, "HSE06-D3(BJ)": 0.3, "rev-vdW-DF2": 0.32, "RPBE": 0.35}, {"member": "strained by +1.5% in its plane", "note": "Its own record lists a doubt.", "r²SCAN+rVV10": 0.24, "HSE06-D3(BJ)": 0.29, "rev-vdW-DF2": 0.31, "RPBE": 0.31}, {"member": "strained by +3.0% in its plane", "note": "Its own record lists a doubt.", "r²SCAN+rVV10": 0.15, "HSE06-D3(BJ)": 0.18, "rev-vdW-DF2": 0.24, "RPBE": 0.28}], "agreement": {"margin": 0.03, "all methods but RPBE": {"on_each_member's_sign": {"agree": 5, "disagree": 0}, "on_each_pair's_order": {"agree": 4, "disagree": 0, "too_close_to_tell": 6}}, "all methods": {"on_each_member's_sign": {"agree": 5, "disagree": 0}, "on_each_pair's_order": {"agree": 3, "disagree": 0, "too_close_to_tell": 7}}, "HSE06-D3(BJ) against r²SCAN+rVV10": {"on_each_member's_sign": {"agree": 5, "disagree": 0}, "on_each_pair's_order": {"agree": 4, "disagree": 0, "too_close_to_tell": 6}, "mean_difference": 0.046, "mean_absolute_difference_as_percent_of_the_mean_size": 20.7, "mean_absolute_difference_in_changes_between_members_as_percent_of_their_mean_size": 33.3}, "rev-vdW-DF2 against r²SCAN+rVV10": {"on_each_member's_sign": {"agree": 5, "disagree": 0}, "on_each_pair's_order": {"agree": 4, "disagree": 0, "too_close_to_tell": 6}, "mean_difference": 0.086, "mean_absolute_difference_as_percent_of_the_mean_size": 38.7, "mean_absolute_difference_in_changes_between_members_as_percent_of_their_mean_size": 33.3}, "RPBE against r²SCAN+rVV10": {"on_each_member's_sign": {"agree": 5, "disagree": 0}, "on_each_pair's_order": {"agree": 3, "disagree": 0, "too_close_to_tell": 7}, "mean_difference": 0.134, "mean_absolute_difference_as_percent_of_the_mean_size": 60.4, "mean_absolute_difference_in_changes_between_members_as_percent_of_their_mean_size": 142.9}}}, {"quantity": "the saddle's energy from the gas, in eV", "methods_and_checks": ["Plane-wave PAW DFT on slabs in the DFT code, with no zero-point terms. A learned potential proposed the structures, r²SCAN+rVV10 converged them, and any other method is a single point on those. This sort of step missed our check against measurements. Against 3 measured activation energies of hydrides' and HCl's sticking on Si(001) and Ge(001), with zero-point terms added and the lowest of our mechanisms for each, r²SCAN+rVV10 was off by 0.33 eV on average (98% of their mean size), and too low in each. On the same structures the error was 0.26 eV (77%) in HSE06-D3(BJ), 0.21 eV (62%) in rev-vdW-DF2, 0.19 eV (57%) in RPBE. An apparent activation energy of sticking is only a rough measure of the saddle's energy from the gas. RPBE has no dispersion term, so can put a state that dispersion binds, as it does a large adsorbed molecule, far too high. The methods' agreement is therefore also counted without it."], "members": [{"member": "strained by −3.0% in its plane", "note": "Its own record lists a doubt.", "r²SCAN+rVV10": -0.21, "HSE06-D3(BJ)": -0.35, "rev-vdW-DF2": -0.12, "RPBE": 0.44}, {"member": "strained by −1.5% in its plane", "note": "Its own record lists a doubt.", "r²SCAN+rVV10": -0.23, "HSE06-D3(BJ)": -0.36, "rev-vdW-DF2": -0.14, "RPBE": 0.4}, {"member": "none", "note": "Its own record lists a doubt.", "r²SCAN+rVV10": -0.25, "HSE06-D3(BJ)": -0.39, "rev-vdW-DF2": -0.17, "RPBE": 0.35}, {"member": "strained by +1.5% in its plane", "note": "Its own record lists a doubt.", "r²SCAN+rVV10": -0.27, "HSE06-D3(BJ)": -0.4, "rev-vdW-DF2": -0.19, "RPBE": 0.31}, {"member": "strained by +3.0% in its plane", "note": "Its own record lists a doubt.", "r²SCAN+rVV10": -0.29, "HSE06-D3(BJ)": -0.42, "rev-vdW-DF2": -0.21, "RPBE": 0.28}], "agreement": {"margin": 0.03, "all methods but RPBE": {"on_each_member's_sign": {"agree": 5, "disagree": 0}, "on_each_pair's_order": {"agree": 5, "disagree": 0, "too_close_to_tell": 5}}, "all methods": {"on_each_member's_sign": {"agree": 0, "disagree": 5}, "on_each_pair's_order": {"agree": 5, "disagree": 0, "too_close_to_tell": 5}}, "HSE06-D3(BJ) against r²SCAN+rVV10": {"on_each_member's_sign": {"agree": 5, "disagree": 0}, "on_each_pair's_order": {"agree": 5, "disagree": 0, "too_close_to_tell": 5}, "mean_difference": -0.134, "mean_absolute_difference_as_percent_of_the_mean_size": 53.6, "mean_absolute_difference_in_changes_between_members_as_percent_of_their_mean_size": 15.0}, "rev-vdW-DF2 against r²SCAN+rVV10": {"on_each_member's_sign": {"agree": 5, "disagree": 0}, "on_each_pair's_order": {"agree": 6, "disagree": 0, "too_close_to_tell": 4}, "mean_difference": 0.084, "mean_absolute_difference_as_percent_of_the_mean_size": 33.6, "mean_absolute_difference_in_changes_between_members_as_percent_of_their_mean_size": 15.0}, "RPBE against r²SCAN+rVV10": {"on_each_member's_sign": {"agree": 0, "disagree": 5}, "on_each_pair's_order": {"agree": 6, "disagree": 0, "too_close_to_tell": 4}, "mean_difference": 0.606, "mean_absolute_difference_as_percent_of_the_mean_size": 242.4, "mean_absolute_difference_in_changes_between_members_as_percent_of_their_mean_size": 105.0}}}, {"quantity": "the adsorption energy, in eV", "methods_and_checks": ["Plane-wave PAW DFT on slabs in the DFT code, with no zero-point terms. A learned potential proposed the structures, r²SCAN+rVV10 converged them, and any other method is a single point on those. This sort of step missed our check against measurements. Against 3 measured activation energies of hydrides' and HCl's sticking on Si(001) and Ge(001), with zero-point terms added and the lowest of our mechanisms for each, r²SCAN+rVV10 was off by 0.33 eV on average (98% of their mean size), and too low in each. On the same structures the error was 0.26 eV (77%) in HSE06-D3(BJ), 0.21 eV (62%) in rev-vdW-DF2, 0.19 eV (57%) in RPBE. An apparent activation energy of sticking is only a rough measure of the saddle's energy from the gas. RPBE has no dispersion term, so can put a state that dispersion binds, as it does a large adsorbed molecule, far too high. The methods' agreement is therefore also counted without it."], "members": [{"member": "strained by −3.0% in its plane", "note": "Its own record lists a doubt.", "r²SCAN+rVV10": -0.46, "HSE06-D3(BJ)": -0.65, "rev-vdW-DF2": -0.46, "RPBE": 0.18}, {"member": "strained by −1.5% in its plane", "note": "Its own record lists a doubt.", "r²SCAN+rVV10": -0.46, "HSE06-D3(BJ)": -0.64, "rev-vdW-DF2": -0.46, "RPBE": 0.18}, {"member": "none", "note": "Its own record lists a doubt.", "r²SCAN+rVV10": -0.49, "HSE06-D3(BJ)": -0.68, "rev-vdW-DF2": -0.49, "RPBE": 0.27}, {"member": "strained by +1.5% in its plane", "note": "Its own record lists a doubt.", "r²SCAN+rVV10": -0.51, "HSE06-D3(BJ)": -0.69, "rev-vdW-DF2": -0.5, "RPBE": 0.25}, {"member": "strained by +3.0% in its plane", "note": "Its own record lists a doubt.", "r²SCAN+rVV10": -0.44, "HSE06-D3(BJ)": -0.6, "rev-vdW-DF2": -0.45, "RPBE": 0.21}], "agreement": {"margin": 0.03, "all methods but RPBE": {"on_each_member's_sign": {"agree": 5, "disagree": 0}, "on_each_pair's_order": {"agree": 4, "disagree": 0, "too_close_to_tell": 6}}, "all methods": {"on_each_member's_sign": {"agree": 0, "disagree": 5}, "on_each_pair's_order": {"agree": 0, "disagree": 5, "too_close_to_tell": 5}}, "HSE06-D3(BJ) against r²SCAN+rVV10": {"on_each_member's_sign": {"agree": 5, "disagree": 0}, "on_each_pair's_order": {"agree": 4, "disagree": 0, "too_close_to_tell": 6}, "mean_difference": -0.18, "mean_absolute_difference_as_percent_of_the_mean_size": 38.1, "mean_absolute_difference_in_changes_between_members_as_percent_of_their_mean_size": 41.2}, "rev-vdW-DF2 against r²SCAN+rVV10": {"on_each_member's_sign": {"agree": 5, "disagree": 0}, "on_each_pair's_order": {"agree": 4, "disagree": 0, "too_close_to_tell": 6}, "mean_difference": 0.0, "mean_absolute_difference_as_percent_of_the_mean_size": 0.8, "mean_absolute_difference_in_changes_between_members_as_percent_of_their_mean_size": 23.5}, "RPBE against r²SCAN+rVV10": {"on_each_member's_sign": {"agree": 0, "disagree": 5}, "on_each_pair's_order": {"agree": 0, "disagree": 4, "too_close_to_tell": 6}, "mean_difference": 0.69, "mean_absolute_difference_as_percent_of_the_mean_size": 146.2, "mean_absolute_difference_in_changes_between_members_as_percent_of_their_mean_size": 211.8}}}, {"quantity": "the reaction energy, in eV", "methods_and_checks": ["Plane-wave PAW DFT on slabs in the DFT code, with no zero-point terms. A learned potential proposed the structures, r²SCAN+rVV10 converged them, and any other method is a single point on those. This sort of step missed our check against measurements. Against 3 measured activation energies of hydrides' and HCl's sticking on Si(001) and Ge(001), with zero-point terms added and the lowest of our mechanisms for each, r²SCAN+rVV10 was off by 0.33 eV on average (98% of their mean size), and too low in each. On the same structures the error was 0.26 eV (77%) in HSE06-D3(BJ), 0.21 eV (62%) in rev-vdW-DF2, 0.19 eV (57%) in RPBE. An apparent activation energy of sticking is only a rough measure of the saddle's energy from the gas. RPBE has no dispersion term, so can put a state that dispersion binds, as it does a large adsorbed molecule, far too high. The methods' agreement is therefore also counted without it."], "members": [{"member": "strained by −3.0% in its plane", "note": "Its own record lists a doubt. In RPBE another of its products lies lower.", "r²SCAN+rVV10": -2.42, "HSE06-D3(BJ)": -2.59, "rev-vdW-DF2": -2.22, "RPBE": -1.49}, {"member": "strained by −1.5% in its plane", "note": "Its own record lists a doubt. In RPBE another of its products lies lower.", "r²SCAN+rVV10": -2.45, "HSE06-D3(BJ)": -2.6, "rev-vdW-DF2": -2.25, "RPBE": -1.55}, {"member": "none", "note": "Its own record lists a doubt. In RPBE another of its products lies lower.", "r²SCAN+rVV10": -2.47, "HSE06-D3(BJ)": -2.61, "rev-vdW-DF2": -2.27, "RPBE": -1.6}, {"member": "strained by +1.5% in its plane", "note": "Its own record lists a doubt. In RPBE another of its products lies lower.", "r²SCAN+rVV10": -2.5, "HSE06-D3(BJ)": -2.62, "rev-vdW-DF2": -2.3, "RPBE": -1.66}, {"member": "strained by +3.0% in its plane", "note": "Its own record lists a doubt. In RPBE another of its products lies lower.", "r²SCAN+rVV10": -2.57, "HSE06-D3(BJ)": -2.6, "rev-vdW-DF2": -2.32, "RPBE": -1.62}], "agreement": {"margin": 0.03, "all methods but RPBE": {"on_each_member's_sign": {"agree": 5, "disagree": 0}, "on_each_pair's_order": {"agree": 0, "disagree": 0, "too_close_to_tell": 10}}, "all methods": {"on_each_member's_sign": {"agree": 5, "disagree": 0}, "on_each_pair's_order": {"agree": 0, "disagree": 1, "too_close_to_tell": 9}}, "HSE06-D3(BJ) against r²SCAN+rVV10": {"on_each_member's_sign": {"agree": 5, "disagree": 0}, "on_each_pair's_order": {"agree": 0, "disagree": 0, "too_close_to_tell": 10}, "mean_difference": -0.122, "mean_absolute_difference_as_percent_of_the_mean_size": 4.9, "mean_absolute_difference_in_changes_between_members_as_percent_of_their_mean_size": 88.6}, "rev-vdW-DF2 against r²SCAN+rVV10": {"on_each_member's_sign": {"agree": 5, "disagree": 0}, "on_each_pair's_order": {"agree": 6, "disagree": 0, "too_close_to_tell": 4}, "mean_difference": 0.21, "mean_absolute_difference_as_percent_of_the_mean_size": 8.5, "mean_absolute_difference_in_changes_between_members_as_percent_of_their_mean_size": 28.6}, "RPBE against r²SCAN+rVV10": {"on_each_member's_sign": {"agree": 5, "disagree": 0}, "on_each_pair's_order": {"agree": 5, "disagree": 1, "too_close_to_tell": 4}, "mean_difference": 0.898, "mean_absolute_difference_as_percent_of_the_mean_size": 36.2, "mean_absolute_difference_in_changes_between_members_as_percent_of_their_mean_size": 80.0}}}]}